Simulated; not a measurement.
{"formula": "C17H15ClO", "space_group": "P-1", "property": "spin–orbit splittings at the band edges", "method": {"name": "r²SCAN with spin–orbit coupling", "program": "dft", "known_error": "In our tests on 11 semiconductors with no atom heavier than tellurium, r²SCAN's split-off energies were typically 5% under the measured ones (in Carrier and Wei, arXiv:cond-mat/0403409), while its gaps are usually too narrow, and its spin splittings have had only one test against measurement (Sakano et al., arXiv:1205.3005)."}, "notes": ["The bands, and so the gap, were made self-consistent with spin–orbit coupling, with no atom moved.", "The crystal has an inversion, which with time reversal keeps every level twofold, so no band's spins are split.", "Coordinates of k are in the reciprocal axes of the conventional cell.", "The remaining notes are on the crystal's structure and ground state.", "In a crystal of molecules, the gap in r²SCAN+rVV10 was typically 35 to 45% narrower than by G₀W₀ in our tests."], "values": {"r²SCAN_gap_without_the_coupling_eV": 2.2, "r²SCAN_gap_with_the_coupling_eV": 2.2, "valence_top_at": "zone-boundary point k = (0, 0.5, 0)", "conduction_bottom_at": "zone-boundary point k = (−0.5, 0.5, 0.5)", "valence_spin_splitting_meV": 0, "valence_spin_splitting_coefficient_α_eV_Å": 0, "conduction_spin_splitting_meV": 0, "conduction_spin_splitting_coefficient_α_eV_Å": 0}, "structure": {"cell": {"a": 5.825, "b": 7.41, "c": 15.331, "alpha": 99.82, "beta": 99.15, "gamma": 96.08}, "sites": [["C", "2i", 0.0007, 0.1815, 0.1292], ["C", "2i", 0.0348, 0.2194, 0.0395], ["C", "2i", 0.0391, 0.8931, 0.7028], ["C", "2i", 0.1536, 0.7332, 0.1069], ["C", "2i", 0.1682, 0.7423, 0.0208], ["C", "2i", 0.1792, 0.1782, 0.2827], ["C", "2i", 0.1722, 0.4619, 0.6196], ["C", "2i", 0.1974, 0.2133, 0.198], ["C", "2i", 0.2168, 0.8888, 0.854], ["C", "2i", 0.2369, 0.9283, 0.77], ["C", "2i", 0.3012, 0.7176, 0.264], ["C", "2i", 0.3101, 0.4328, 0.7798], ["C", "2i", 0.3307, 0.6871, 0.1738], ["C", "2i", 0.3416, 0.4043, 0.6902], ["C", "2i", 0.4278, 0.7156, 0.4281], ["C", "2i", 0.4625, 0.6763, 0.3323], ["C", "2i", 0.4687, 0.3872, 0.8471], ["H", "2i", -0.0091, 0.7646, 0.1287], ["H", "2i", 0.0209, 0.5071, 0.6463], ["H", "2i", 0.1105, 0.3501, 0.5613], ["H", "2i", 0.1474, 0.7767, 0.2808], ["H", "2i", 0.1579, 0.4941, 0.7966], ["H", "2i", 0.2552, 0.5771, 0.5941], ["H", "2i", 0.3306, 0.2048, 0.3366], ["H", "2i", 0.3944, 0.5876, 0.4535], ["H", "2i", 0.3281, 0.7218, -0.0052], ["H", "2i", 0.3646, 0.2684, 0.1841], ["H", "2i", 0.3715, 0.9168, 0.9066], ["H", "2i", 0.4031, 0.987, 0.7568], ["H", "2i", 0.416, 0.203, 0.5278], ["H", "2i", 0.2796, 0.7918, 0.4348], ["H", "2i", 0.4378, 0.4098, 0.9158], ["O", "2i", 0.2312, 0.2199, 0.019], ["Cl", "2i", 0.0661, 0.939, 0.5971]], "relaxed_in": "r²SCAN+rVV10", "starting_structure": "a measured one from the Crystallography Open Database"}, "ground_state": {"method": "r²SCAN+rVV10", "program": "dft", "energy_above_hull_meV_per_atom": 170, "magnetic_order": "none"}, "notes_on_the_results": {"notes": ["Without the coupling, neither edge is a threefold level that lies clear of the other bands, so no split-off energy is given.", "The remaining notes are on the crystal's structure and ground state.", "Its volume ends 8% smaller than in the measured structure from which it began. The calculation leaves out thermal and zero-point expansion."]}, "run_times": {"this_property": ["r²SCAN single point, 2 runs (68 atoms): 11 s (18 k-points) and 24 s (72 k-points) on 16 vCPUs (Intel Xeon).", "r²SCAN single point with band energies, 3 runs (68 atoms, 18 k-points): from 8 s (bands at 30 k-points) to 29 s (bands at 53 k-points) on 16 vCPUs, summing to 59 s.", "r²SCAN+SOC single point with band energies (68 atoms, 18 k-points, with a search for the band edges over many further k-points): 64 s on 16 vCPUs (Intel Xeon).", "Together these used 42 vCPU-minutes."]}}